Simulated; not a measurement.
{"formula": "CsLaO2", "space_group": "P6_3/mmc", "property": "electric field gradients and quadrupole couplings", "method": {"name": "r²SCAN", "program": "dft", "known_error": "In our tests on 74 crystals, 83 quadrupole couplings of various elements lay typically 10% from the measured ones, and within 25% four times in five, though small ones can be far off."}, "notes": ["The gradients are for atoms at rest. Vzz is the tensor's principal value of largest size. A coupling is the size of eQVzz/h, for the isotope's tabulated quadrupole moment Q (Stone, IAEA, INDC(NDS)-0833, 2021).", "The remaining notes are on the crystal's structure and ground state.", "The gap in r²SCAN is typically 20 to 30% too narrow, by our tests."], "values": {"sites": {"Cs": {"Vzz_1e21_V_per_m2": -20.0, "asymmetry": 0.0, "isotope": "133Cs", "quadrupole_coupling_size_MHz": 1.66, "highest_NQR_line_MHz": 0.355}, "La": {"Vzz_1e21_V_per_m2": 20.7, "asymmetry": 0.0, "Vzz_axis": "along c", "isotope": "139La", "quadrupole_coupling_size_MHz": 103, "highest_NQR_line_MHz": 22.1}, "O": {"Vzz_1e21_V_per_m2": 0.97, "asymmetry": 0.0, "isotope": "17O", "quadrupole_coupling_size_MHz": 0.603, "highest_NQR_line_MHz": 0.181}}}, "structure": {"cell": {"a": 3.768, "c": 13.761}, "sites": [["Cs", "2c", "1/3", "2/3", 0.25], ["La", "2a", 0, 0, 0], ["O", "4f", "1/3", "2/3", 0.5856]], "relaxed_in": "r²SCAN", "starting_structure": "a calculated one from the Materials Project"}, "ground_state": {"method": "r²SCAN", "program": "dft", "energy_above_hull_meV_per_atom": 0, "magnetic_order": "none"}, "run_times": {"this_property": ["r²SCAN single point with electric field gradients (8 atoms, 300 k-points): 8 s on 4 vCPUs (Intel Xeon)."]}}